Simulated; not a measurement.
{"formula": "Pb4MgTi2WO12", "space_group": "I4/mmm", "property": "refractive index and optical absorption", "method": {"name": "r²SCAN by independent particles, moved to HSE06's gap, without excitons, local fields, phonons or spin–orbit coupling", "program": "dft", "known_error": "In our tests on 54 crystals with direct gaps over 1.2 eV, it missed the refractive index measured below the gap by 3% on average, while Abbe numbers were about a quarter too high, and absorption near the edge was often only half the measured."}, "notes": ["If p, d or f levels of Pb and W form a band edge, spin–orbit coupling mixes them, which can brighten a weak or forbidden transition, though not one that parity forbids, and can shrink the spread between polarisations.", "The onsets share the error of HSE06's gap. In our tests on 25 oxides of early transition metals to which it gave 2 to 4 eV, HSE06 missed the measured gap, mostly an edge of absorption, by 0.4 eV on average, and was usually too wide.", "The remaining notes are on the crystal's structure and ground state.", "The gap in r²SCAN is typically 20 to 30% too narrow, by our tests."], "values": {"refractive_index_at_long_wavelengths": 2.49, "electronic_permittivity": 6.21, "refractive_index_at_589_nm": 2.6, "refractive_index_at_589_nm_by_polarisation": {"across c": 2.61, "along c": 2.59}, "birefringence_at_long_wavelengths": 0.012, "birefringence_at_589_nm": 0.018, "abbe_number": 18, "onset_of_direct_absorption_at_1_per_μm_eV": 3.95, "onset_above_band_gap_eV": 0.87, "onset_of_direct_absorption_at_10_per_μm_eV": 4.23, "direct_absorption_at_589_nm_per_μm": 0, "efficiency_of_an_ideal_solar_cell_0.5_μm_thick_by_direct_absorption_percent": 0.3}, "structure": {"cell": {"a": 5.598, "c": 15.931}, "sites": [["Pb", "8g", 0, 0.5, 0.1271], ["Mg", "2a", 0, 0, 0], ["Ti", "4e", 0, 0, 0.2433], ["W", "2b", 0, 0, 0.5], ["O", "4e", 0, 0, 0.1294], ["O", "4e", 0, 0, 0.3776], ["O", "8f", 0.25, 0.25, 0.25], ["O", "8h", 0.2595, 0.2595, 0]], "relaxed_in": "r²SCAN", "starting_structure": "a calculated one from the Materials Project"}, "ground_state": {"method": "r²SCAN", "program": "dft", "energy_above_hull_meV_per_atom": 26, "magnetic_order": "none"}, "notes_on_the_results": {"notes": ["Every transition is moved up by 0.87 eV, which makes the least direct gap 3.08 eV, as in HSE06. That is also its band gap. The calculated cell is nearly 2 copies of a smaller one, whose bands it folds together, so the least direct gap here may be an indirect gap of that smaller cell.", "The transition across r²SCAN's least direct gap, at Γ in this cell's folded zone, is forbidden or nearly so: its Kane energy 2|p|²/m is under 0.01 eV. The first transition at that point whose mean Kane energy is 1 eV or more lies 0.95 eV higher.", "Direct absorption that is under 1 per μm, but can still matter in a thick piece, begins at the least direct gap of 3.08 eV.", "Some polarisation reaches 1 per μm at 3.91 eV, and at 4.05 eV all of them do, a spread of 0.15 eV. By axis, it is first reached at 3.91 eV across c and 4.05 eV along c.", "Up to 10 eV, the mean ε₂, smoothed by 0.1 eV, has peaks of 13 at 5.3 eV, 8.4 at 6.4 eV and 9.0 at 7.8 eV.", "Sunlight (AM1.5G) offers 1.4 mA/cm² above the band gap of 3.08 eV, of which a film 500 nm thick on a mirror, with no reflection at its front, absorbs 0.1. With only the radiative loss of a perfect absorber with that gap, a film's efficiency would be 0.3%."]}, "run_times": {"this_property": ["HSE06 single point with band energies (20 atoms, 32 k-points, bands at 1 k-point): 25 s on 16 vCPUs (AMD EPYC).", "r²SCAN single point with independent-particle optics (20 atoms, 75 k-points, 159 bands, k·p interpolation between the k-points): 1.9 min on 4 vCPUs (Intel Xeon).", "r²SCAN single point with independent-particle optics (20 atoms, 75 k-points, 1 k-point for the optics, 43 empty bands): 31 s on 4 vCPUs (Intel Xeon).", "Together these used 16 vCPU-minutes."]}}